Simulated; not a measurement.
{"formula": "Pa3Cu2Si4", "space_group": "C2/m", "property": "orbital make-up of the electronic states", "method": {"name": "r²SCAN, with Löwdin's projections of the states", "program": "our DFT code", "known_error": "In our tests on 61 crystals, our DFT code and VASP agreed within 0.05 eV on a centre and 1 point on a share nine times in ten, but another choice of orbitals often changes a share by 10 to 60% of itself, and typically moves a centre by 0.1 eV, or by 0.3 for an early metal's d and 0.7 for a metal's p."}, "notes": ["Our DFT code projects the states on free atoms' orbitals, made orthogonal by Löwdin's method, and our own script averages over energy, so counts and shares are approximate.", "A shell's centre is the mean energy of the middle 80% of its filled states, over all its element's atoms, and its marks are the means around their 10% and 90% points. Its count includes its share of the bonds, so a formally empty shell has one too.", "Energies are from the Fermi level, and states are counted down to −12 eV, or −17 for Pa 6d and Si 3p. A shell may have gaps between its marks, so its centre is a mean and needn't be a level. Weight in a distant band can pull a mark far out, and the centre too.", "In reality the 5f states of Pa are much changed by spin–orbit coupling and by correlation, which are left out, so their figures are only a rough guide.", "Densities of states are of both spins, and are converged to about 5%, except beside narrow peaks and in dips. Those at the Fermi level are averaged over about 0.1 eV, so beside a steep edge they take in its tail.", "The rest of the states lies in shells that aren't named, such as most elements' outer s, or in no orbital, as between the atoms. Most metals' empty p shells aren't projected on, so their neighbours' counts and shares take in part of that weight.", "The d shell of Pa is wide enough to take in part of the neighbours' states, so its weight in the filled states and at the Fermi level can be too high.", "The remaining notes are on the crystal's structure and ground state.", "Few compounds of Pa have been made, so a missing competing phase is likelier than usual.", "A partly filled 5f shell has several states in r²SCAN, and a calculation can end in one that is up to 0.1 eV per atom above the lowest, with another gap and another ranking of the magnetic orders. In our tests, r²SCAN's volumes for metals with moments on uranium, plutonium or americium ran from 6% too small to 15% too large.", "The ground state's moments on protactinium are the spins alone, without the orbital moments that spin–orbit coupling brings. The real moments on protactinium, and their order, may be quite different, and in many such metals they vanish.", "DFT can miss strong correlation in the 5f bands of protactinium, so the real states at the Fermi level may be quite different."], "caution": "The crystal's structure or ground state is in some doubt; see the notes after the results.", "structure": {"cell": {"a": 10.598, "b": 3.987, "c": 7.974, "beta": 99.82}, "sites": [["Pa", "2a", 0, 0, 0], ["Pa", "4i", 0.3359, 0, 0.3289], ["Cu", "4i", 0.3864, 0, 0.7166], ["Si", "4i", 0.0604, 0, 0.39], ["Si", "4i", 0.2808, 0, 0.9413]], "relaxed_in": "r²SCAN", "starting_structure": "a calculated one from the Alexandria database"}, "values": {"filled_shells": {"Pa 6d": {"electrons_per_atom": 3.3, "centre_eV": -2.87, "lower_mark_eV": -8.0, "upper_mark_eV": -0.6}, "Pa 5f": {"electrons_per_atom": 1.6, "centre_eV": -1.03, "lower_mark_eV": -4.0, "upper_mark_eV": -0.1}, "Cu 3d": {"electrons_per_atom": 9.6, "centre_eV": -4.19, "lower_mark_eV": -5.0, "upper_mark_eV": -3.0}, "Si 3p": {"electrons_per_atom": 2.7, "centre_eV": -3.49, "lower_mark_eV": -6.8, "upper_mark_eV": -1.4}}, "states_at_the_fermi_level_per_eV_per_atom": 0.83, "mean_states_per_eV_per_atom_in_ranges_from_the_fermi_level": {"−1.5 to 0 eV": 0.65, "−0.3 to 0 eV": 0.88, "0 to 0.3 eV": 0.96, "0 to 1.5 eV": 2.62}, "shares_at_the_fermi_level_percent": {"Pa 5f": 69, "Pa 6d": 17, "Si 3p": 5, "Cu 3d": 2, "the rest": 6}, "states_at_the_fermi_level_per_eV_per_atom_of_its_element": {"Pa 6d": 0.42, "Pa 5f": 1.74, "Cu 3d": 0.092, "Si 3p": 0.1}}, "ground_state": {"method": "r²SCAN", "program": "our DFT code", "energy_above_hull_meV_per_atom": 0, "magnetic_order": "ferromagnetic"}, "notes_on_the_results": {"notes": ["Within 1.5 eV of the Fermi level the density of states, per eV and atom and averaged over about 0.1 eV, is highest (4.44) at +0.75 eV. It stays above half of that from +0.48 to +1.38 eV. Within 1.5 eV of the Fermi level it is lowest (0.48) at −0.85 eV.", "The remaining notes are on the crystal's structure and ground state.", "DFT often gives a metal weak moments that the real one lacks, so this one's may not be real.", "The moments vanish in a run with spin–orbit coupling, so the magnetic order that is given may exist only without it."]}, "run_times": {"this_property": ["Our DFT code, r²SCAN single point with density of states (9 atoms, 500 k-points, 2,916-point k-mesh for the density of states, spin-polarised): 2.8 min on 16 vCPUs (Intel Xeon)."]}}